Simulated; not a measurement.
{"formula": "C22H28MgN2O10", "space_group": "P-1", "property": "effective masses", "method": {"name": "r²SCAN+rVV10 without spin–orbit coupling or phonons, as the bare bands' conductivity masses, averaged over each edge's carriers at 300 K", "program": "The DFT code and BoltzTraP2 26.3.1"}, "notes": ["A carrier's mass is the harmonic mean over directions.", "The distance to the next band is the least at one k-point, among the states within 0.1 eV of the edge.", "Values are capped at 50 mₑ. A heavier mass is only rough, and the interpolation's noise can make it far too light.", "Coordinates of k are in the reciprocal axes of the conventional cell.", "The remaining notes are on the crystal's structure and ground state.", "In a crystal of molecules, the gap in r²SCAN+rVV10 was typically 35 to 45% narrower than by G₀W₀ in our tests."], "structure": {"cell": {"a": 6.915, "b": 8.9, "c": 10.64, "alpha": 75.62, "beta": 73.63, "gamma": 69.21}, "sites": [["N", "2i", 0.1022, 0.2271, 0.9286], ["H", "2i", -0.021, 0.0788, 0.6165], ["H", "2i", 0.1305, 0.2611, 0.4309], ["H", "2i", 0.1237, 0.731, 0.6967], ["H", "2i", 0.1701, 0.7302, 0.2148], ["H", "2i", 0.1911, 0.9435, 0.7609], ["H", "2i", 0.198, 0.9834, 0.5388], ["H", "2i", 0.2774, 0.4898, 0.3852], ["H", "2i", 0.3352, 0.5841, 0.8673], ["H", "2i", 0.3676, 0.8963, 0.8421], ["H", "2i", 0.3413, 0.9549, 0.3171], ["H", "2i", 0.39, 0.2487, 0.5905], ["H", "2i", 0.4412, 0.3329, 0.0362], ["H", "2i", 0.4128, 0.6563, 0.5013], ["H", "2i", 0.485, 0.6749, 0.3253], ["Mg", "1a", 0, 0, 0], ["C", "2i", 0.0431, 0.361, 0.8362], ["C", "2i", 0.0615, 0.6299, 0.7137], ["C", "2i", 0.0812, 0.3651, 0.3557], ["C", "2i", 0.1057, 0.6299, 0.2354], ["C", "2i", 0.1271, 0.4936, 0.8107], ["C", "2i", 0.165, 0.4957, 0.3294], ["C", "2i", 0.2401, 0.2217, 0.9957], ["C", "2i", 0.2735, 0.4827, 0.8843], ["C", "2i", 0.2909, 0.0731, 0.1007], ["C", "2i", 0.3308, 0.3465, 0.9765], ["C", "2i", 0.4608, 0.7341, 0.4094], ["O", "2i", 0.1303, 0.0407, 0.6154], ["O", "2i", 0.2167, 0.9606, 0.1072], ["O", "2i", 0.226, 0.89, 0.8489], ["O", "2i", 0.2961, 0.8857, 0.4021], ["O", "2i", 0.4004, 0.0708, 0.1779]], "relaxed_in": "r²SCAN+rVV10", "starting_structure": "a measured one from the Crystallography Open Database"}, "values": {"electron_mass_mₑ": 9.9, "electron_masses_by_direction_mₑ": {"along c": 3.7, "at 20° from the normal to the ac plane": 38, "at 26° from a": "over 50"}, "electron_density_of_states_mass_mₑ": 11, "effective_density_of_conduction_states_at_300_K_per_cm3": 9.1e+20, "conduction_bottom_at": "zone-boundary point k = (0, 0.5, 0)", "distance_to_the_next_conduction_band_eV": 0.23, "hole_mass_mₑ": 4.8, "hole_masses_by_direction_mₑ": {"at 21° from a": 2.7, "along [10−1]": 4.1, "normal to the ac plane": "over 50"}, "hole_density_of_states_mass_mₑ": 5.9, "effective_density_of_valence_states_at_300_K_per_cm3": 3.6e+20, "valence_top_at": "zone-boundary point k = (0, 0, 0.5)", "distance_to_the_next_valence_band_eV": 0.02}, "ground_state": {"method": "r²SCAN+rVV10", "program": "dft", "energy_above_hull_meV_per_atom": 141, "magnetic_order": "none"}, "notes_on_the_results": {"notes": ["Electrons, whose edge lies at the zone-boundary point k = (0, 0.5, 0): 3.72 mₑ along c, 38.1 at 20° from the normal to the ac plane and 110 at 26° from a, with a harmonic mean of 9.87. Their density-of-states mass, with all bands and valleys, is 11.0 mₑ. At the edge's own wavevector, the next band lies 0.39 eV higher. Among the states within 0.1 eV of the edge, that vertical distance falls to about 0.23 eV.", "Holes, whose edge lies at the zone-boundary point k = (0, 0, 0.5): 2.68 mₑ at 21° from a, 4.13 along [10−1] and 62 normal to the ac plane, with a harmonic mean of 4.75. Their density-of-states mass, with all bands and valleys, is 5.88 mₑ. At the edge's own wavevector, the next band lies 0.15 eV lower. Among the states within 0.1 eV of the edge, that vertical distance falls to about 0.02 eV.", "The remaining notes are on the crystal's structure and ground state.", "Its volume ends 7% smaller than in the measured structure from which it began. The calculation leaves out thermal and zero-point expansion."], "on_the_method": {"known_error": "We have no test on crystals of molecules or on bands as narrow as its electrons' and holes', whose masses depend strongly on the functional, and whose real carriers often hop as small polarons."}}, "run_times": {"this_property": ["r²SCAN+rVV10 single point with band energies, 6 runs (63 atoms, 18 k-points): from 9 s (bands at 2 k-points) to 2.1 min (bands at 320 k-points) on 16 vCPUs (Intel Xeon), summing to 4.9 min.", "BoltzTraP2, band interpolation and Boltzmann transport (63 atoms, 5 bands, 347 irreducible k-points): 3 s on 4 vCPUs (AMD EPYC).", "Together these used 78 vCPU-minutes."]}}